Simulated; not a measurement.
{"material": "amorphous SiO₂/largely crystalline HfO₂ with an oxide layer of 75% Sr and 25% Sc", "family": "dipole layers between amorphous silica and largely crystalline hafnia", "design": {"dopant": "Sc", "codopant": "Sr", "share": 75}, "added_cations_1e14_per_cm2": {"Sc": 1.81, "Sr": 5.44}, "method": "Learned potentials made this structure. NEP89 quenched the two films, and PET-MAD relaxed them, and then, with every mass set to 25 u, melted the middle of the stack at 5000 K, held it at 3200 K for 4.5 ps, cooled it to 1400 K in 9 ps and then to 100 K, and relaxed it. r²SCAN at 500 eV (PAW, Γ point, dipole correction) then relaxed it for up to 12 steps, towards 0.12 eV/Å. Atoms tagged 0 stayed where the potentials put them, and those tagged 2 moved as one body. The undoped stacks' and crystalline oxides' values were calculated beforehand in the DFT code, with the same PAW files. A threshold shift is the vacuum step of a blank, which is the same stack with a layer of HfO₂, less this stack's.", "check_against_measurements": "This method missed its check: for six elements, differences between mean shifts were 0.32 V off, where 0.25 was allowed and predicting no change gives 0.44. That supports a large change's direction, and not its size. The other quantities are unchecked. Measured with Sc alone, in other stacks: −0.05 V for a whole film of its oxide, with fixed charge taken out (Adachi et al., ECS Transactions 11(4), 157, 2007). Measured with Sr alone, in other stacks: the most negative of five caps of unknown dose (Kirsch et al., Applied Physics Letters, 2008), whose shifts were 0.25 to 0.6 V in size (Sivasubramani et al., VLSI Symposium 2007).", "limits": "There is no silicon channel, gate metal or fixed charge, and the layer was put at the interface by hand. The potentials have no explicit long-range electrostatics. PET-MAD's energies favour large dipoles more than r²SCAN's do, so it probably exaggerates differences between layers. The slab's free faces can set its gap. The melt's height is fixed by an assumed volume for each oxide, which the added thickness mostly repeats.", "note": "This is one small glass. Its step scatters from glass to glass by 0.6 to 1.2 V, depending on the layer, so only the mean of many is a prediction. A state's shares are as the DFT code divides it among the atoms, and another division would give other shares.", "zero_of_the_shifts": "The blank only adds HfO₂ to HfO₂, which should shift nothing, yet its vacuum step lies 0.26 ± 0.05 V from that of the stack with no layer, for an unknown cause. So the zero of these shifts is unsure by about that much, and those from the blank were mostly more negative than the measured ones.", "threshold_shift_of_all_cells_V": {"mean": -0.955, "standard_error": 0.077, "cells": 127, "mean_from_the_stack_with_no_layer": -0.691}, "r2SCAN": {"vacuum_step_hafnia_less_silica_eV": -0.244, "slab_gap_eV": 4.243, "highest_filled_state_shares": {"O": 0.95, "Si": 0.0, "Hf": 0.05, "Sc": 0.0, "Sr": 0.0}, "lowest_empty_state_shares": {"O": 0.66, "Si": 0.21, "Hf": 0.03, "Sc": 0.03, "Sr": 0.08}, "threshold_shift_V": -1.28, "largest_force_left_eV_per_angstrom": 0.067, "dopants": {"Sc": {"effective_coordination_number": 4.88, "oxygen_bond_angstrom": 2.08, "share_of_its_oxygens_on_Si": 0.7, "share_of_its_oxygens_on_Hf": 0.4}, "Sr": {"effective_coordination_number": 5.29, "oxygen_bond_angstrom": 2.555, "share_of_its_oxygens_on_Si": 0.71, "share_of_its_oxygens_on_Hf": 0.33}}, "Si_O_Si_bridges": 40, "oxygens_on_one_Si": 16, "O_O_bonds": 0}, "structure_from_the_learned_potentials": {"cell_angstrom": [10.5, 10.5, 29.0], "elements": "O Si Si O O O Si O O O O Si O Si Si O Si Si O O O Si Si O O O O O O O O O Si O O O Si Si O O O Si O O O O Si O Si O Si O O O O Si O O Si Si O O Si Si O O Si O Si O O O Hf O O Hf O O Hf O O O Hf Hf Hf O O Hf O O Hf O O Hf O O O Hf O O O O O O Hf Hf O O O O O O O O O O O Hf Hf O O O O O O Hf Hf O O Hf O O Hf Hf Hf O O O O Hf O Hf Hf Hf O O Sc O O Sr O O O Sr Sr Sc O Sr O Sr Sr", "tags": "11011110011110101111101110110111100101000000001100000110011111001001000012212211222112212211122211111112211121121222122111212212221122222111122111111111111111111", "positions_angstrom": [[1.668, 2.868, 9.799], [2.131, 8.372, 9.494], [0.545, 3.571, 8.915], [2.384, 1.185, 11.732], [10.173, 4.422, 10.003], [9.473, 1.7, 10.373], [6.038, 10.342, 12.13], [4.433, 6.752, 5.328], [5.133, 9.379, 5.824], [9.416, 9.613, 10.644], [4.823, 5.374, 9.587], [8.693, 4.959, 10.494], [9.803, 6.503, 14.563], [8.955, 9.348, 6.965], [8.998, 9.7, 12.202], [5.259, 4.156, 5.384], [4.266, 5.946, 14.048], [9.579, 8.076, 14.577], [2.912, 6.578, 13.403], [7.309, 0.809, 15.314], [8.806, 4.84, 12.066], [8.358, 6.497, 8.218], [4.072, 3.157, 14.993], [4.861, 9.71, 12.956], [6.366, 1.366, 12.752], [4.256, 7.725, 7.766], [8.707, 6.448, 9.803], [3.8, 4.733, 15.151], [6.817, 6.023, 8.142], [7.381, 9.448, 12.27], [9.751, 8.451, 12.955], [9.357, 0.579, 12.935], [4.59, 0.031, 9.357], [9.848, 2.943, 7.941], [9.446, 10.3, 8.179], [5.183, 6.933, 14.944], [4.066, 5.213, 5.762], [2.157, 1.372, 10.14], [5.896, 3.523, 7.795], [5.955, 1.586, 5.869], [10.474, 4.151, 5.652], [6.244, 3.152, 6.249], [1.408, 8.662, 8.002], [2.59, 8.597, 5.761], [10.284, 9.016, 6.039], [8.441, 7.936, 7.539], [6.934, 1.946, 14.24], [1.068, 0.358, 9.543], [6.064, 0.06, 6.483], [7.864, 3.404, 6.062], [1.165, 8.214, 6.469], [2.559, 4.74, 5.315], [1.379, 4.453, 7.818], [3.515, 9.334, 9.579], [3.377, 2.711, 13.54], [1.242, 4.994, 6.266], [0.971, 6.608, 6.298], [2.593, 6.754, 9.389], [1.967, 1.906, 13.178], [9.902, 0.308, 9.665], [5.678, 0.107, 10.557], [7.234, 4.234, 9.995], [9.262, 3.897, 6.726], [3.867, 6.323, 8.555], [5.672, 2.856, 14.782], [5.434, 0.229, 7.982], [4.122, 8.143, 6.168], [1.45, 8.352, 10.921], [6.134, 4.733, 8.856], [9.126, 5.378, 7.368], [7.634, 10.082, 6.326], [3.843, 5.244, 7.361], [1.666, 10.361, 16.095], [5.421, 7.568, 21.869], [5.42, 10.292, 21.675], [8.866, 9.985, 19.63], [8.92, 7.568, 21.867], [7.172, 5.082, 23.63], [1.953, 5.106, 19.549], [7.175, 8.849, 19.893], [8.923, 10.291, 21.676], [0.17, 2.641, 23.68], [8.92, 3.789, 23.257], [0.104, 7.52, 18.386], [8.956, 4.789, 19.491], [3.67, 5.082, 23.63], [8.918, 2.317, 21.867], [5.38, 9.914, 19.474], [3.67, 7.89, 23.682], [7.17, 2.64, 23.685], [7.097, 2.236, 18.521], [1.967, 1.057, 17.976], [7.178, 3.706, 19.884], [8.922, 9.038, 23.259], [0.171, 7.89, 23.682], [0.171, 10.333, 23.632], [8.152, 8.592, 15.157], [10.388, 2.026, 18.153], [8.92, 8.762, 17.881], [0.149, 8.882, 19.9], [5.826, 8.765, 17.75], [5.487, 0.869, 18.057], [0.109, 6.198, 20.047], [0.169, 5.083, 23.63], [1.921, 3.788, 23.257], [7.205, 7.43, 18.395], [3.724, 6.113, 20.032], [8.774, 3.311, 17.96], [7.17, 10.331, 23.632], [10.45, 1.151, 16.334], [7.209, 6.186, 20.038], [8.922, 5.042, 21.673], [5.505, 3.373, 18.01], [1.921, 10.291, 21.675], [5.421, 5.042, 21.674], [5.421, 2.317, 21.87], [7.173, 0.924, 20.074], [5.421, 3.789, 23.257], [7.17, 6.453, 22.156], [1.657, 6.278, 17.967], [3.377, 3.734, 19.196], [0.4, 3.745, 19.196], [1.921, 2.316, 21.867], [0.112, 9.1, 15.381], [3.671, 2.641, 23.683], [3.67, 1.202, 22.158], [5.391, 4.892, 19.471], [7.171, 7.89, 23.684], [1.92, 5.042, 21.674], [1.921, 9.038, 23.258], [8.632, 0.792, 18.039], [3.669, 0.959, 19.976], [0.17, 6.452, 22.156], [5.421, 9.038, 23.259], [0.169, 1.202, 22.157], [1.92, 7.568, 21.866], [3.67, 10.332, 23.633], [0.046, 0.958, 19.886], [3.451, 2.266, 16.172], [1.952, 10.06, 19.51], [3.606, 8.966, 19.387], [7.17, 1.202, 22.158], [3.67, 6.453, 22.156], [3.852, 2.092, 18.174], [1.399, 9.044, 17.738], [3.653, 1.371, 9.493], [9.435, 2.455, 12.334], [0.777, 2.954, 12.908], [1.762, 0.69, 14.182], [0.685, 6.136, 12.45], [5.264, 5.181, 12.993], [8.935, 6.215, 18.051], [5.739, 6.095, 17.959], [3.707, 7.428, 17.244], [7.481, 5.436, 14.237], [8.908, 10.297, 16.187], [8.08, 2.988, 13.829], [2.623, 9.054, 13.009], [3.251, 9.351, 15.646], [5.691, 9.27, 15.247], [5.009, 3.329, 11.688]]}, "structure_after_r2SCAN": {"cell_angstrom": [10.5, 10.5, 29.0], "elements": "O Si Si O O O Si O O O O Si O Si Si O Si Si O O O Si Si O O O O O O O O O Si O O O Si Si O O O Si O O O O Si O Si O Si O O O O Si O O Si Si O O Si Si O O Si O Si O O O Hf O O Hf O O Hf O O O Hf Hf Hf O O Hf O O Hf O O Hf O O O Hf O O O O O O Hf Hf O O O O O O O O O O O Hf Hf O O O O O O Hf Hf O O Hf O O Hf Hf Hf O O O O Hf O Hf Hf Hf O O Sc O O Sr O O O Sr Sr Sc O Sr O Sr Sr", "tags": "11011110011110101111101110110111100101000000001100000110011111001001000012212211222112212211122211111112211121121222122111212212221122222111122111111111111111111", "positions_angstrom": [[1.647, 2.869, 9.822], [2.108, 8.351, 9.483], [0.545, 3.571, 8.915], [2.429, 1.139, 11.657], [10.183, 4.422, 9.999], [9.382, 1.635, 10.407], [5.958, 10.241, 12.085], [4.433, 6.752, 5.328], [5.133, 9.379, 5.824], [9.404, 9.525, 10.575], [4.826, 5.389, 9.579], [8.669, 4.879, 10.474], [9.697, 6.242, 14.442], [8.955, 9.348, 6.965], [8.896, 9.512, 12.101], [5.259, 4.156, 5.384], [4.186, 5.684, 13.921], [9.413, 7.803, 14.392], [2.837, 6.304, 13.268], [7.146, 0.583, 15.298], [8.745, 4.642, 12.039], [8.358, 6.497, 8.218], [3.929, 2.977, 14.986], [4.8, 9.562, 12.895], [6.299, 1.229, 12.76], [4.256, 7.725, 7.766], [8.681, 6.393, 9.815], [3.699, 4.568, 15.119], [6.817, 6.023, 8.142], [7.274, 9.315, 12.049], [9.56, 8.179, 12.781], [9.227, 0.35, 12.926], [4.533, 0.032, 9.316], [9.848, 2.943, 7.941], [9.446, 10.3, 8.179], [5.12, 6.708, 14.75], [4.066, 5.213, 5.762], [2.119, 1.354, 10.09], [5.896, 3.523, 7.795], [5.955, 1.586, 5.869], [10.474, 4.151, 5.652], [6.244, 3.152, 6.249], [1.408, 8.662, 8.002], [2.59, 8.597, 5.761], [10.284, 9.016, 6.039], [8.441, 7.936, 7.539], [6.8, 1.772, 14.273], [1.011, 0.367, 9.52], [6.064, 0.06, 6.483], [7.864, 3.404, 6.062], [1.165, 8.214, 6.469], [2.559, 4.74, 5.315], [1.379, 4.453, 7.818], [3.491, 9.32, 9.565], [3.262, 2.55, 13.525], [1.242, 4.994, 6.266], [0.971, 6.608, 6.298], [2.584, 6.742, 9.374], [1.895, 1.708, 13.133], [9.86, 0.278, 9.673], [5.552, 0.199, 10.561], [7.23, 4.179, 9.951], [9.262, 3.897, 6.726], [3.867, 6.323, 8.555], [5.524, 2.631, 14.834], [5.434, 0.229, 7.982], [4.122, 8.143, 6.168], [1.4, 8.341, 10.885], [6.134, 4.733, 8.856], [9.126, 5.378, 7.368], [7.634, 10.082, 6.326], [3.843, 5.244, 7.361], [1.474, 10.011, 15.949], [5.194, 7.1, 21.68], [5.193, 9.823, 21.486], [8.655, 9.532, 19.448], [8.694, 7.099, 21.678], [6.946, 4.613, 23.441], [1.741, 4.685, 19.372], [6.965, 8.395, 19.717], [8.696, 9.822, 21.487], [-0.057, 2.172, 23.491], [8.694, 3.32, 23.068], [-0.115, 7.08, 18.186], [8.731, 4.352, 19.303], [3.443, 4.614, 23.442], [8.692, 1.849, 21.678], [5.164, 9.479, 19.293], [3.443, 7.422, 23.493], [6.943, 2.172, 23.497], [6.888, 1.797, 18.333], [1.772, 0.635, 17.804], [6.967, 3.251, 19.704], [8.695, 8.569, 23.07], [-0.056, 7.421, 23.493], [-0.055, 9.864, 23.444], [7.974, 8.298, 14.954], [10.203, 1.616, 18.005], [8.703, 8.331, 17.685], [-0.068, 8.424, 19.712], [5.609, 8.332, 17.589], [5.252, 0.43, 17.856], [-0.116, 5.757, 19.849], [-0.057, 4.614, 23.442], [1.694, 3.319, 23.068], [6.99, 6.991, 18.221], [3.507, 5.691, 19.837], [8.569, 2.878, 17.8], [6.944, 9.862, 23.444], [10.267, 0.808, 16.16], [6.996, 5.73, 19.845], [8.696, 4.573, 21.484], [5.291, 2.938, 17.86], [1.695, 9.822, 21.487], [5.194, 4.574, 21.485], [5.194, 1.848, 21.681], [6.938, 0.464, 19.871], [5.194, 3.32, 23.068], [6.943, 5.984, 21.968], [1.439, 5.848, 17.774], [3.178, 3.305, 19.084], [0.205, 3.319, 19.013], [1.694, 1.848, 21.679], [-0.06, 8.82, 15.175], [3.444, 2.172, 23.494], [3.444, 0.733, 21.97], [5.172, 4.455, 19.294], [6.944, 7.421, 23.495], [1.693, 4.573, 21.485], [1.694, 8.569, 23.069], [8.463, 0.369, 17.881], [3.449, 0.504, 19.803], [-0.057, 5.984, 21.967], [5.195, 8.57, 23.07], [-0.058, 0.733, 21.968], [1.694, 7.1, 21.677], [3.444, 9.863, 23.445], [-0.15, 0.507, 19.715], [3.204, 2.086, 16.099], [1.732, 9.611, 19.332], [3.384, 8.53, 19.19], [6.943, 0.734, 21.97], [3.443, 5.984, 21.967], [3.638, 1.681, 18.045], [1.162, 8.638, 17.539], [3.576, 1.361, 9.363], [9.3, 2.259, 12.399], [0.674, 2.731, 12.888], [1.685, 0.428, 14.052], [0.615, 5.767, 12.457], [5.15, 4.843, 12.902], [8.713, 5.773, 17.851], [5.53, 5.657, 17.774], [3.504, 6.996, 17.051], [7.344, 5.249, 14.156], [8.736, 9.968, 16.027], [7.971, 2.806, 13.913], [2.603, 8.788, 12.938], [3.076, 9.022, 15.507], [5.517, 9.049, 15.213], [4.822, 3.002, 11.585]]}, "run_times": ["melt and quench of 2 cells with the learned potential PET-MAD, 64 runs (161 atoms): 1,983 to 5,101 s each on 4 vCPUs (AMD EPYC, Intel Xeon).", "r²SCAN relaxation, 127 runs (161 atoms): 94 to 748 s each on 16 vCPUs (AMD EPYC, Intel Xeon).", "HSE06 single point, 4 runs (161 atoms): 388 to 964 s each on 16 vCPUs (AMD EPYC, Intel Xeon)."]}